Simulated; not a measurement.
{"formula": "AgCl", "space_group": "Fm-3m", "property": "the gap in a hybrid made for molecules, with unscreened exchange at long range", "method": {"name": "a long-range corrected hybrid, starting from the crystal as relaxed in r²SCAN", "program": "dft", "settings": {"hybrid": "LC-wPBE"}, "run_in": "LC-ωPBE", "as_run": ["The DFT code calculated the crystal as relaxed in r²SCAN, with no atom moved, in LC-ωPBE, which has no exact exchange at short range and 100% at long range, on PBE."], "in_general": "CAM-B3LYP (Yanai et al., 2004) and LC-ωPBE (Vydrov and Scuseria, 2006) lack a crystal's screening. Spin–orbit coupling and zero-point motion are left out. Allowing for those, in our tests CAM-B3LYP's gaps were 1 to 3 eV too wide in semiconductors and main-group oxides, and LC-ωPBE's 4 to 5, reaching 5 and 7 with partly filled d shells. CAM-B3LYP was within about 1 eV in alkali halides and alkaline-earth fluorides. The DFT code gives the levels and the moments. Our own scripts find the band edges, taking levels between the k-mesh's points from a like hybrid of shorter range."}, "notes": ["The DFT code calculated the crystal as relaxed in r²SCAN, with no atom moved, in LC-ωPBE, which has no exact exchange at short range and 100% at long range, on PBE."], "values": {"band_gap_by_LC-ωPBE_in_eV": 7.59}, "structure": {"cell": {"a": 5.545}, "sites": [["Ag", "4a", 0, 0, 0], ["Cl", "4b", 0.5, 0.5, 0.5]], "relaxed_in": "r²SCAN", "starting_structure": "a measured one from the Crystallography Open Database"}, "notes_on_the_results": {"notes": ["Band gap (LC-ωPBE): 7.59 eV, indirect, from L to Γ. The least direct gap is 9.93 eV, at a point near k = (0.11, 0.11, 0). r²SCAN's own gap is 1.48 eV, and its least direct gap is 3.56 eV. Here k is in the reciprocal axes of the conventional cell."]}, "run_times": {"this_calculation": ["LC-ωPBE single point (2 atoms, 7×7×7 k-mesh): 13 s on 16 vCPUs (Intel Xeon).", "The DFT code, double-range-separated hybrid single point with band energies (2 atoms, 7×7×7 k-mesh, bands at 2 k-points): 23 s on 16 vCPUs (Intel Xeon).", "Together these used 9.6 vCPU-minutes."]}}